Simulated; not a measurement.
{"formula": "SiB3", "space_group": "Imma", "property": "point defect", "of": {"defect": "N on Si's site", "site": ["Si", "8i", 0.2315, 0.25, 0.5637]}, "method": {"name": "r²SCAN supercell at one k-point, searched from several starting structures in PBEsol, corrected for its size, and set against HSE06's band edges", "program": "VASP 6.6.1, with our DFT code for the band edges and the permittivity, and pydefect 0.10.1 for the correction", "known_error": "Twenty donors' levels were 0.15 eV from measured ones on average, but the seven deeper than 0.1 eV were 0.4 off and the worst 1.4; formation energies were 0.5 eV off for Schottky and Frenkel pairs, nearly all in halides, and a like calculation of neutral oxygen vacancies was 0.8 eV off."}, "notes": ["Charges from +1 to −1 were calculated, in a supercell of 128 atoms whose images lie 10.4 Å apart. There, at one mean-value k-point, away from Γ, VASP relaxed eleven defect structures with PBEsol, and then, with r²SCAN, the best at each charge that the defect held. A relaxation stops, often at its first step in the second functional, once it is predicted to gain under 4 meV more in the first or 8 meV in the second, and that gain is counted. One that runs out of steps may have up to 50 meV left. The size correction (after Kumagai and Oba) uses a static permittivity of 8.9 to 15.3 by axis. Of two sites it is on the one that is lowest at a charge of +1, by 0.97 eV in PBEsol. Its other charges were started only there, and on another site its levels may differ.", "N₂ is taken as no richer than at 1000 K and 1 bar, and all else is at 0 K.", "The remaining notes are on the crystal's structure and ground state.", "The gap in r²SCAN is typically 20 to 30% too narrow, by our tests."], "caution": "Some of these results are doubtful; see the notes after them.", "structure": {"cell": {"a": 8.363, "b": 12.555, "c": 6.205}, "sites": [["Si", "8h", 0, 0.1545, 0.0025], ["Si", "8i", 0.2315, 0.25, 0.5637], ["B", "8h", 0, 0.0691, 0.7286], ["B", "8h", 0, 0.0744, 0.2764], ["B", "16j", 0.1107, 0.1126, 0.5027], ["B", "16j", 0.1749, 0.0016, 0.3447]], "relaxed_in": "r²SCAN", "starting_structure": "a calculated one from the Materials Project"}, "values": {"host_band_gap_eV": 2.18, "stable_charges": [0, -1], "further_charges_may_be_stable": true, "transition_levels": [{"charges": "0/-1", "above_valence_band_eV": 1.25, "below_conduction_band_eV": 0.93}], "formation_energy_with_fermi_level_at_valence_band_top_eV": {"+1": 3.97, "0": 3.47, "-1": 4.71}, "formation_energy_with_fermi_level_in_mid_gap_eV": 3.47, "growth_for_these_energies": {"favours_the_defect": "most", "chemical_potentials_from_elements_at_0_K_eV": {"N": -2.76, "Si": -0.17}, "in_equilibrium_with": ["elemental B", "solid BN from the Materials Project"]}, "unpaired_electrons": {"0": 1, "-1": 0}, "capture_of_a_carrier": {"charge_before": -1, "captures": "hole", "zero_phonon_line_eV": 1.25, "relaxation_energy_eV": 0.18, "mean_phonon_energy_meV": 65, "huang_rhys_factor": 2.8, "classical_barrier_to_nonradiative_capture_eV": 1.58, "emission_peak_if_radiative_eV": 1.07, "emission_width_at_300_K_eV": 0.28}}, "ground_state": {"method": "r²SCAN", "program": "our DFT code", "energy_above_hull_meV_per_atom": 0, "magnetic_order": "none"}, "notes_on_the_results": {"notes": ["Aligned by the mean electrostatic potential, HSE06's valence-band top lies 0.53 eV below r²SCAN's, and its conduction-band bottom 0.11 eV above r²SCAN's, whose gap is 1.54 eV with the supercell's settings. Unless it is said below, a deep level stays put while those edges move, so its depth changes by that edge's shift.", "At a charge of 0, with one unpaired electron and 40% of the atoms' spin on one N, it has 2 B at 1.63 Å and 1 Si at 1.91 Å, where Si had 2 B at 2.03 Å and 1 Si at 2.33 Å, and lies 0.5 Å off the site. At a charge of −1, it has 2 B at 1.58 Å and 1 Si at 1.86 Å, where Si had 2 B at 2.03 Å and 1 Si at 2.33 Å, and lies 0.6 Å off the site.", "At a charge of −1 the defect can capture a hole from the valence-band top, which frees 1.25 eV. The atoms then move, by 0.8 amu^½ Å in mass-weighted distance, and give 0.18 eV to phonons, so the emission peaks at 1.07 eV. By the forces that set off that motion, the phonons' mean energy is 65 meV, and so the Huang–Rhys factor is 2.8. That makes the band 0.26 eV wide at half its height in the cold, and 0.28 eV at 300 K. The two states' parabolas cross 1.6 eV up, which is the classical barrier to capture without light. Any error in HSE06's gap passes into these energies. Stiff modes rule the phonons' mean energy, so the Huang–Rhys factor is a lower bound. In our tests in GaN, this method's emission peaks were 0.15 to 0.9 eV too low.", "The charge +1 would be stable if its energy weren't taken to move with the valence-band top from r²SCAN to HSE06. In our runs HSE06 gave about two thirds of such defects a positive charge, so any level near that band may be wrong, and +1 may be stable.", "At a charge of +1, where it isn't stable, the last carriers may be the band's own, which only so small a cell holds near the defect. Only the nearest neighbours are listed, so longer bonds may be left out."]}, "run_times": {"this_property": ["Our DFT code, r²SCAN single point (32 atoms, 32 k-points): 9 s on 4 vCPUs (AMD EPYC).", "Our DFT code, HSE06 single point with band energies (32 atoms, 36 k-points, bands at 2 k-points): 71 s on 16 vCPUs (AMD EPYC).", "Our DFT code, r²SCAN single point with band energies (32 atoms, 75 k-points, bands at 4 k-points): 5 s on 16 vCPUs (AMD EPYC).", "Our DFT code, r²SCAN DFPT Γ-point phonons, permittivity and Born charges with their ground state (32 atoms, 72 k-points, further k-points of its own for the field's response): 85 s on 16 vCPUs (AMD EPYC).", "pydefect, finite-size charge corrections, 11 runs: 2 to 3 s each on 4 vCPUs, summing to 25 s.", "Its runs, timed or not, include those on the perfect crystal, and any on an element, but not those behind its hull of competing phases."]}}